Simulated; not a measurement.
{"material": "Hf3Te2", "space_group": "I4/mmm (139)", "method": "Plane-wave PAW DFT in our DFT code, on a perfect, fully ordered crystal, which may really be disordered, or stable only at another pressure or temperature. The main method, r²SCAN, relaxed it at 0 K within its space group, and searched its primitive cell for a lower electronic or magnetic state. Its Fermi surface is in r²SCAN, PBEsol, LAK (the meta-GGA of Lebeda, Aschebrock and Kümmel), HSE06 and r²SCAN with spin–orbit coupling, all from that structure and any moments, with no further search. Spin–orbit coupling is left out unless it's named. The interpolated bands were cut into sheets at a row of energies, for a thermal mean at 295 K, and Chambers's formula was summed over the electrons' semiclassical orbits on them, without magnetic breakdown. Except in any section on phonons, the scattering isn't calculated. Every state is assumed to have either the same mean free path λ or the same relaxation time, whose size then cancels from the weak-field Hall coefficient. The Hall tensors for assumed scattering in r²SCAN, PBEsol, LAK, HSE06 and r²SCAN with spin–orbit coupling, at 295 and 0 K, and any bands' parts of them, come instead from further runs, in which our own code summed the weak-field limit of Chambers's formula over the sheets' triangles, with no orbits. Those sheets were cut at the usual accuracy.", "definitions": "The Hall tensor R is that of E = (R B) × J, and is negative for electrons. Its mean is a third of its trace. The Hall density is 1/|eR|, from that mean, and counts the carriers only for a single round pocket. ρλ is the resistivity times an equal path, and its mean is that of the mean conductivity. The Hall mobility is the size of the mean R over the mean resistivity, so in an anisotropic metal it mixes directions. It's left out where the anisotropy is extreme, or puts it above the mobility for every choice of axes. The ballistic conductance is per area of the named plane. x lies along a, y in the plane of a and b, and z at right angles to both.", "tests": "Our tests, as shares of a Hall tensor's largest component (or of 0.5e-10 m³/C, if that is more), for assumed scattering: in the main method, finer meshes and sheets moved about 4,000 metals' tensors at 0 K by a median 0.3%, about one in 100 by over 10%, and the worst by 56%. Our own sum over the triangles stands in for the orbits where the usual sheets failed, where ρλ differs over tenfold between directions, or where the tensors at 0 and 295 K lie very far apart. In PBEsol, VASP with BoltzTraP2 repeated 131 cells of up to 8 atoms within a median 2.5% for equal paths and 5% for equal times, though a tenth were over about 20% off, and the worst 73%. The finer settings moved the mean transverse magnetoresistance at 100 T nm by a median 0.3% of itself and up to 20%, where it's over 0.001%. HSE06's k-mesh is twice as coarse as the others', and neither it nor the phonons' meshes were tested.", "lab_check": "Our Hall coefficients missed their lab check, which was fixed beforehand for equal paths. In 15 nonmagnetic compounds at room temperature, two of them silicides and none an aluminide, the main method's differed from the measured ones by a median 59%, with one sign wrong, and 5 of 14 elements' signs were wrong too. For equal times the compounds' differed by 57%, with no sign wrong. With the phonons' own scattering they differed by 39%, with no sign wrong, in the 14 that gave a value. Most of the measurements are of films or were read off figures, and three doubtful ones were left out. Other studies of three of our worst misses, which we looked for only afterwards, differ from those used by up to tenfold and lie nearer to ours, so these figures may overstate our errors up to twofold.", "series": ["The Hf–Te system: Hall coefficients"], "doubts": ["Dispersion may matter to its structure, and was left out, so any weakly bound layers or chains may lie too far apart.", "Some of these results are doubtful; see the notes after them."], "with_the_phonons'_scattering": "Its phonons weren't calculated, so its stability is unchecked too.", "Hall_coefficient_at_295_K_for_assumed_scattering_1e-10_m3_C": {"r²SCAN": {"equal_mean_free_paths": {"field along a": 4.21, "field along c": -4.28, "mean": 1.38}, "equal_relaxation_times": {"field along a": 6.22, "field along c": -3.87, "mean": 2.86}}, "PBEsol": {"equal_mean_free_paths": {"field along a": 5.71, "field along c": -4.36, "mean": 2.35}, "equal_relaxation_times": {"field along a": 6.78, "field along c": -3.7, "mean": 3.29}}, "LAK": {"equal_mean_free_paths": {"field along a": 6.77, "field along c": -3.82, "mean": 3.24}, "equal_relaxation_times": {"field along a": 7.79, "field along c": -2.97, "mean": 4.21}}, "HSE06": {"equal_mean_free_paths": {"field along a": 8.13, "field along c": -2.98, "mean": 4.43}, "equal_relaxation_times": {"field along a": 8.22, "field along c": -2.97, "mean": 4.49}}, "r²SCAN with spin–orbit coupling": {"equal_mean_free_paths": {"field along a": 4.32, "field along c": -4.39, "mean": 1.42}, "equal_relaxation_times": {"field along a": 6.06, "field along c": -3.91, "mean": 2.74}}}, "its_mean_for_equal_paths": {"sign": "All 5 methods with a value have it positive, though they share that assumption.", "range_across_methods_1e-10_m3_C": 3.05, "as_percent_of_their_mean_size": 120.0}, "from_that_mean": {"r²SCAN": {"sign": "as of holes", "Hall_density_1e22_per_cm3": 4.52, "Hall_density_per_atom": 1.16, "Hall_mobility_for_each_nm_of_path_cm2_V_s": 0.501}, "PBEsol": {"sign": "as of holes", "Hall_density_1e22_per_cm3": 2.65, "Hall_density_per_atom": 0.681, "Hall_mobility_for_each_nm_of_path_cm2_V_s": 0.864}, "LAK": {"sign": "as of holes", "Hall_density_1e22_per_cm3": 1.93, "Hall_density_per_atom": 0.494, "Hall_mobility_for_each_nm_of_path_cm2_V_s": 1.15}, "HSE06": {"sign": "as of holes", "Hall_density_1e22_per_cm3": 1.41, "Hall_density_per_atom": 0.362, "Hall_mobility_for_each_nm_of_path_cm2_V_s": 1.56}, "r²SCAN with spin–orbit coupling": {"sign": "as of holes", "Hall_density_1e22_per_cm3": 4.41, "Hall_density_per_atom": 1.13, "Hall_mobility_for_each_nm_of_path_cm2_V_s": 0.512}}, "by_band_in_r²SCAN_for_equal_paths": {"about": "The bands near the Fermi level, upwards in energy, but for those with next to no part. Two that a screw axis sticks together on a face of the zone count as one.", "bands": [{"percent_of_the_conductivity": 0.1, "part_of_the_mean_Hall_coefficient_1e-10_m3_C": 0.356}, {"percent_of_the_conductivity": 50.3, "part_of_the_mean_Hall_coefficient_1e-10_m3_C": 6.26}, {"percent_of_the_conductivity": 49.6, "part_of_the_mean_Hall_coefficient_1e-10_m3_C": -5.23}]}, "magnetoresistance": {"about": "The rise of the resistivity in a field, in % and to no finer than 0.001, for equal paths. It depends only on the field times the path. A mean is over fields and currents along x, y and z. These values have no lab check.", "transverse_mean": {"r²SCAN": {"100 T nm": 1.1, "1000 T nm": 42.0}, "PBEsol": {"100 T nm": 1.1, "1000 T nm": 42.0}, "LAK": {"100 T nm": 0.96, "1000 T nm": 38.0}, "HSE06": {"100 T nm": 0.96, "1000 T nm": 38.0}, "r²SCAN with spin–orbit coupling": {"100 T nm": 1.0, "1000 T nm": 41.0}}, "longitudinal_mean": {"r²SCAN": {"100 T nm": 0.41, "1000 T nm": 14.0}, "PBEsol": {"100 T nm": 0.33, "1000 T nm": 13.0}, "LAK": {"100 T nm": 0.29, "1000 T nm": 13.0}, "HSE06": {"100 T nm": 0.28, "1000 T nm": 12.0}, "r²SCAN with spin–orbit coupling": {"100 T nm": 0.38, "1000 T nm": 15.0}}, "in_r²SCAN_at_100_T_nm": {"field along x": {"current along x": 0.045, "current along y": 0.26, "current along z": 1.9}, "field along y": {"current along x": 0.26, "current along y": 0.045, "current along z": 1.9}, "field along z": {"current along x": 1.2, "current along y": 1.2, "current along z": 1.2}}}, "Fermi_surface": {"r²SCAN": {"rho_lambda_1e-16_ohm_m2": {"along a": 19.0, "along c": 278.0, "mean": 27.6}, "mean_speed_1e5_m_s": 5.06, "ballistic_conductance_1e15_S_m2": {"(001)": 0.064, "(100)": 0.343, "(110)": 0.332, "(101)": 0.337, "(111)": 0.329}}, "PBEsol": {"rho_lambda_1e-16_ohm_m2": {"along a": 18.9, "along c": 220.0, "mean": 27.2}, "mean_speed_1e5_m_s": 4.6, "ballistic_conductance_1e15_S_m2": {"(001)": 0.0715, "(100)": 0.344, "(110)": 0.335, "(101)": 0.338, "(111)": 0.332}}, "LAK": {"rho_lambda_1e-16_ohm_m2": {"along a": 19.6, "along c": 244.0, "mean": 28.2}, "mean_speed_1e5_m_s": 5.25, "ballistic_conductance_1e15_S_m2": {"(001)": 0.0681, "(100)": 0.333, "(110)": 0.324, "(101)": 0.327, "(111)": 0.321}}, "HSE06": {"rho_lambda_1e-16_ohm_m2": {"along a": 19.6, "along c": 259.0, "mean": 28.4}, "mean_speed_1e5_m_s": 6.09, "ballistic_conductance_1e15_S_m2": {"(001)": 0.0656, "(100)": 0.333, "(110)": 0.322, "(101)": 0.327, "(111)": 0.32}}, "r²SCAN with spin–orbit coupling": {"rho_lambda_1e-16_ohm_m2": {"along a": 19.1, "along c": 276.0, "mean": 27.6}, "mean_speed_1e5_m_s": 4.96, "ballistic_conductance_1e15_S_m2": {"(001)": 0.0644, "(100)": 0.342, "(110)": 0.331, "(101)": 0.336, "(111)": 0.328}}}, "at_0_K": {"Hall_coefficient_1e-10_m3_C": {"r²SCAN": {"equal_mean_free_paths": {"field along a": 3.2, "field along c": -4.65, "mean": 0.586}, "equal_relaxation_times": {"field along a": 6.37, "field along c": -3.99, "mean": 2.92}}}, "largest_change_of_a_component_with_finer_meshes_and_sheets_in_r²SCAN": {"equal_mean_free_paths": {"1e-10_m3_C": 0.002, "percent_of_the_largest_component": 0.0}, "equal_relaxation_times": {"1e-10_m3_C": 0.013, "percent_of_the_largest_component": 0.2}}}, "copper_calculated_likewise": {"Hall_coefficient_at_295_K_1e-10_m3_C": {"with_the_phonons'_scattering": {"r²SCAN": -0.399, "PBEsol": -0.389, "RPBE": -0.477}, "equal_mean_free_paths": {"r²SCAN": -0.357, "PBEsol": -0.358, "LAK": -0.35, "HSE06": -0.375}, "equal_relaxation_times": {"r²SCAN": -0.452, "PBEsol": -0.453, "LAK": -0.444, "HSE06": -0.472}}, "transverse_magnetoresistance_at_100_T_nm_percent": {"r²SCAN": 0.027, "PBEsol": 0.027, "LAK": 0.027, "HSE06": 0.028}}, "structure_in_r²SCAN": {"conventional_cell": {"lengths_A": [3.6972, 3.6972, 18.7876], "angles_deg": [90.0, 90.0, 90.0]}, "primitive_vectors_A": [[-1.8486, 1.8486, 9.3938], [1.8486, -1.8486, 9.3938], [1.8486, 1.8486, -9.3938]], "fractional_sites": [["Hf", 0.0, 0.0, 0.0], ["Hf", 0.409, 0.409, 0.0], ["Hf", 0.591, 0.591, 0.0], ["Te", 0.1613, 0.1613, 0.0], ["Te", 0.8387, 0.8387, 0.0]]}, "notes_on_the_results": {"doubts": ["In HSE06 the program warned of a possible lower state, with a gap or unpaired spins, though true metals can get that warning too. None was searched for.", "In r²SCAN its bands' parts of the mean Hall coefficient for equal paths nearly cancel, so unequal scattering could change even its sign.", "In r²SCAN its ρλ differs 15-fold between directions, so a polycrystal's Hall coefficient can lie far from this mean."]}, "run_times": ["r²SCAN relaxation of the crystal, with a search for lower electronic states, in our DFT code (5 atoms): 1,098 s on 32 vCPUs (Intel Xeon).", "r²SCAN Fermi sheets at 295 K, with their orbits in a magnetic field, in our DFT code (5 atoms): 92 s on 16 vCPUs (AMD EPYC).", "r²SCAN Fermi sheets at 0 K, with their orbits in a magnetic field, in our DFT code, 2 runs (5 atoms): 60 to 156 s each on 16 vCPUs (AMD EPYC 9755, Intel Xeon).", "PBEsol Fermi sheets at 295 K, with their orbits in a magnetic field, in our DFT code (5 atoms): 44 s on 16 vCPUs (AMD EPYC).", "LAK Fermi sheets at 295 K, with their orbits in a magnetic field, in our DFT code (5 atoms): 160 s on 16 vCPUs (Intel Xeon).", "HSE06 Fermi sheets at 295 K, with their orbits in a magnetic field, in our DFT code (5 atoms): 105 s on 16 vCPUs (AMD EPYC).", "r²SCAN with spin–orbit coupling Fermi sheets at 295 K, with their orbits in a magnetic field, in our DFT code (5 atoms): 124 s on 16 vCPUs (AMD EPYC).", "r²SCAN Fermi sheets at 295 K, for the sum over their triangles, in our DFT code (5 atoms): 171 s on 16 vCPUs (Intel Xeon).", "PBEsol Fermi sheets at 295 K, for the sum over their triangles, in our DFT code (5 atoms): 116 s on 16 vCPUs (Intel Xeon).", "LAK Fermi sheets at 295 K, for the sum over their triangles, in our DFT code (5 atoms): 99 s on 16 vCPUs (AMD EPYC).", "HSE06 Fermi sheets at 295 K, for the sum over their triangles, in our DFT code (5 atoms): 210 s on 16 vCPUs (AMD EPYC).", "r²SCAN with spin–orbit coupling Fermi sheets at 295 K, for the sum over their triangles, in our DFT code, in which at least one calculation stopped for want of memory (5 atoms): 181 s on 16 vCPUs (AMD EPYC).", "r²SCAN with spin–orbit coupling Fermi sheets at 295 K, for the sum over their triangles, in our DFT code (5 atoms): 303 s on 32 vCPUs (AMD EPYC).", "r²SCAN Fermi sheets at 0 K, for the sum over their triangles, in our DFT code (5 atoms): 86 s on 16 vCPUs (AMD EPYC)."]}